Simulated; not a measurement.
{"formula": "C14H20Br3IN2", "space_group": "C2/c", "property": "vacancy", "of": {"defect": "C vacancy", "site": ["C", "8f", 0.1927, 0.311, 0.0744], "charge": 0}, "method": {"name": "r²SCAN+rVV10 supercell, relaxed in a fixed cell", "program": "dft", "known_error": "In 25 pure metals the vacancy's energy was 0.3 eV from the measured one on average and up to 1.1 eV off, and five vacancies other than O's in compounds with a gap were 0.2 to 1.1 eV too low; no alloy or metallic compound was checked, and of magnetic compounds only two oxides, whose O vacancies were 0.3 and 0.9 eV too high."}, "notes": ["It is in a supercell of 80 atoms that repeats every 8.8 Å.", "Only the neutral defect was calculated, though in a crystal with a gap a charged one may cost less.", "An element's sites are numbered in the order in which the structure lists them.", "The values leave out spin–orbit coupling.", "The remaining notes are on the crystal's structure and ground state.", "In a crystal of molecules, the gap in r²SCAN+rVV10 was typically 35 to 45% narrower than by G₀W₀ in our tests.", "With spin–orbit coupling a gap in r²SCAN+rVV10 is usually too narrow, so it needn't be nearer the real one than the gap without."], "caution": "Some of these results are doubtful; see the notes after them.", "values": {"formation_energy_with_its_atom_put_in_its_element_eV": 0.44, "element_as": "graphite (space group P6_3/mmc)", "change_of_net_moment_muB": 0.0}, "structure": {"cell": {"a": 13.876, "b": 10.853, "c": 13.398, "beta": 107.89}, "sites": [["C", "8f", 0.0579, 0.1435, 0.4844], ["C", "8f", 0.0482, 0.1854, 0.0633], ["C", "8f", 0.0947, 0.2741, 0.02], ["C", "8f", 0.1927, 0.311, 0.0744], ["C", "8f", 0.1967, 0.1693, 0.2122], ["C", "8f", 0.2563, 0.2406, 0.8293], ["C", "8f", 0.2556, 0.3918, 0.6854], ["H", "8f", 0.077, 0.1419, 0.5697], ["H", "8f", 0.0706, 0.0526, 0.4559], ["H", "8f", 0.0542, 0.3137, 0.9445], ["H", "8f", 0.0675, 0.0672, 0.1874], ["H", "8f", 0.1093, 0.2085, 0.4638], ["H", "8f", 0.1797, 0.2127, 0.7867], ["H", "8f", 0.1825, 0.4308, 0.6833], ["H", "8f", 0.1964, 0.0352, 0.3289], ["H", "8f", 0.2424, 0.3238, 0.6225], ["H", "8f", 0.2287, 0.3809, 0.0404], ["N", "8f", 0.1016, 0.1365, 0.1567], ["I", "4e", 0, 0.4366, 0.25], ["Br", "4e", 0, 0.9067, 0.25], ["Br", "8f", 0.187, 0.4318, 0.3945]], "relaxed_in": "r²SCAN+rVV10", "starting_structure": "a measured one from the Crystallography Open Database"}, "ground_state": {"method": "r²SCAN+rVV10", "program": "dft", "energy_above_hull_meV_per_atom": 111, "magnetic_order": "none"}, "notes_on_the_results": {"notes": ["Of the sites that DFT relaxed, the cheapest is C4.", "The atom was taken from C3, but on relaxing, a neighbour on C4 moves into its place.", "The crystal's gap in r²SCAN+rVV10 is 2.74 eV, and the vacancy leaves no level deep in it, and no free electrons or holes. Its filled levels lie in the valence band or near it, so any electrons that it frees lie that low, which doesn't rule out a deep donor.", "A learned potential (PET-OMat) gave DFT its first guesses, and found no other low minimum by pushing the atoms around this vacancy. From the undistorted crystal, DFT reached the same energy. Also relaxed: a starting structure on C4, 0.03 eV higher (its largest move is H's 2.19 Å and its shortest new contact is C–H at 1.10 Å); C7, 0.40 eV higher (its largest move is H's 2.48 Å and its shortest new contact is H–H at 0.75 Å); C1 from the undistorted crystal, 0.50 eV higher (its largest move is H's 2.12 Å and its shortest new contact is H–H at 0.75 Å); C1 from its first guess, 0.53 eV higher. C6 doesn't count, since on relaxing a neighbour moves into the vacancy. Further sites were relaxed only with that potential, which puts C5 and C2 higher, though it can misrank them.", "The crystal lies above a mixture that has elemental C, so C's chemical potential in it may be above the element's, which would raise the energy by as much.", "The remaining notes are on the crystal's structure and ground state.", "The crystal's relaxation moved far from the starting structure.", "Its volume ends 7% smaller than in the measured structure from which it began. The calculation leaves out thermal and zero-point expansion."]}, "run_times": {"this_property": ["The learned potential PET-OMat, relaxations of a supercell with a vacancy (79 atoms, 7 defect positions): 5.2 min on 16 vCPUs (Intel Xeon).", "r²SCAN+rVV10 relaxation in a fixed cell, 12 runs (9 k-points): from 31 s (79 atoms, 10 steps) to 2.1 min (79 atoms, 29 steps) on 16 vCPUs, summing to 14 min.", "r²SCAN+rVV10 single point, 31 runs: from 9 s (80 atoms, 18 k-points) to 54 s (79 atoms, 9 k-points, spin-polarised) on 16 vCPUs, summing to 13 min.", "Together these used 8.7 vCPU-hours.", "Its runs, timed or not, include those on the perfect crystal, but not any shared ones behind its element's energy."]}}